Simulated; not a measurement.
{"formula": "LaIrZn2", "space_group": "R3m", "property": "electric field gradients and quadrupole couplings", "method": {"name": "r²SCAN", "program": "dft", "known_error": "These runs use's own PAW data, which differ from the ground state's."}, "notes": ["The gradients are for atoms at rest. Vzz is the tensor's principal value of largest size. A coupling is the size of eQVzz/h, for the isotope's tabulated quadrupole moment Q (Stone, IAEA, INDC(NDS)-0833, 2021). A site's number counts its element's sites in the structure's order.", "Spin–orbit coupling is left out, which can move the gradients at and beside Ir. In our tests it moved some heavy elements' by next to nothing, and Bi's in Bi₂Se₃ by over half."], "caution": "Some of these results are doubtful; see the notes after them.", "values": {"sites": {"La": {"Vzz_1e21_V_per_m2": -11.6, "asymmetry": 0.0, "isotope": "139La", "quadrupole_coupling_size_MHz": 57.7, "highest_NQR_line_MHz": 12.4}, "Ir": {"Vzz_1e21_V_per_m2": 25.7, "asymmetry": 0.0, "Vzz_axis": "along c", "isotope": "191Ir", "quadrupole_coupling_size_MHz": 506, "highest_NQR_line_MHz": 253}, "Zn1": {"Vzz_1e21_V_per_m2": 9.72, "asymmetry": 0.0, "isotope": "67Zn", "quadrupole_coupling_size_MHz": 28.7, "highest_NQR_line_MHz": 8.6}, "Zn2": {"Vzz_1e21_V_per_m2": 5.55, "asymmetry": 0.0, "isotope": "67Zn", "quadrupole_coupling_size_MHz": 16.4, "highest_NQR_line_MHz": 4.91}}}, "structure": {"cell": {"a": 4.367, "c": 15.096}, "sites": [["La", "3a", 0, 0, 0], ["Ir", "3a", 0, 0, 0.199], ["Zn", "3a", 0, 0, 0.5241], ["Zn", "3a", 0, 0, 0.8021]], "relaxed_in": "r²SCAN", "starting_structure": "a calculated one from the Alexandria database"}, "ground_state": {"method": "r²SCAN", "program": "dft", "energy_above_hull_meV_per_atom": 76, "magnetic_order": "none"}, "notes_on_the_results": {"notes": ["By Löwdin's projections in the DFT code, Ir's d orbitals hold 8.45 electrons, and dxy + dx²−y² − (dxz + dyz)/2 − dz² is −0.03, with z along the axis of Vzz. These counts move charge from anions to cations, so they compare only between sites with like neighbours, and to about 0.03 electron. A positive imbalance makes Vzz more positive, but uneven p orbitals, which aren't counted, often outweigh it.", "The gradient at Ir is less sure than the known error says.", "At La, Zn1 and Zn2, a coarser mesh of k-points may change the gradient by up to a quarter, or by 0.04 × 10²¹ V/m² where it is small.", "The remaining notes are on the crystal's structure and ground state.", "The crystal lies 76 meV per atom above another structure of this formula, one from Alexandria in space group Pnma."]}, "run_times": {"this_property": ["r²SCAN single point with electric field gradients (4 atoms, 16,000 k-points): 5.9 min on 4 vCPUs (Intel Xeon).", "r²SCAN single point with electric field gradients on a coarser k-mesh as a check (4 atoms, 5,400 k-points): 31 s on 4 vCPUs (Intel Xeon).", "r²SCAN single point (4 atoms, 2,700 k-points): 55 s on 4 vCPUs (Intel Xeon).", "Together these used 29 vCPU-minutes."]}}